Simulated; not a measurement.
{"material": "amorphous Ge₃₇Ga₁₅Sb₆S₄₂", "family": "chalcogenide glasses", "design": {"Ge": 37, "As": 0, "Sb": 6, "Si": 0, "Ga": 15, "chalcogens": {"S": 100}}, "nominal_atomic_percent": {"Ge": 37, "Ga": 15, "Sb": 6, "S": 42.0}, "method": "A learned potential (a NEP fitted to r²SCAN-D3) cooled 16 melts of about 400 atoms from 1400 K at 0.5 K/ps in LAMMPS. The melts were cooled under 0.1 GPa, which was then released. The densities and neighbours are the potential's, at 300 K, over the 16 that stayed amorphous. The mean coordination counts an atom's neighbours, which lie within 1.18 times the sum of the covalent radii. The neighbours are counted in the same way. The rest are means over small cells, which the potential quenched faster. r²SCAN-D3 in the DFT code relaxed the atoms without spin, in a cell whose volume the potential had set, and HSE06 was run on the result. A gap lies between a cell's highest filled and lowest empty levels at Γ. The gap without tail states leaves about four orbitals per hundred atoms out of each band. The formation energy is from the elements' crystals, with no correction. The quench is many orders of magnitude faster than any real melt's, and the glass has no hydrogen or pores, so a deposited film may be denser or lighter. This composition may crystallise or unmix when it is really melted. In tests r²SCAN-D3 lowered the potential's resting cells by 20 to 75 meV/atom, so the potential's structures are approximate.", "check_against_measurements": {"summary": "This method's density was compared with 44 bulk chalcogenide glasses. It was 5% low on average and 12% low at worst, and a change between any two was off by 4.4% (root mean square). Between like glasses of one series it did no better than keeping the volume of an atom constant. The error follows the composition, for a reason that is unchecked. Ge–As–Se glasses with at most 25% Ge and at least 60% Se were 6 to 10% too light and GeS₂ 12%, while selenides with 33 to 40% Ge were within 2%, glasses with Ga within about 3%, and tellurides 0 to 5% too light. The number density is the same quantity over the known mean mass, so it has the same errors. No deposited film was compared, and nor was any gap, formation energy or coordination number.", "properties": {"density": {"bar": "met", "least_change_taken_as_resolved": "13%"}, "number density": {"bar": "met", "least_change_taken_as_resolved": "13%"}}}, "density_g_per_cm3": {"mean": 3.97, "standard_error": 0.007}, "atoms_per_nm3": {"mean": 41.152, "standard_error": 0.077}, "mean_coordination": {"mean": 3.255, "standard_error": 0.005}, "formation_energy_ev_per_atom": {"mean": -0.246, "standard_error": 0.004}, "r2scan_gap_ev": {"mean": 0.579, "standard_error": 0.05}, "r2scan_gap_without_tail_states_ev": {"mean": 1.438, "standard_error": 0.062}, "hse06_gap_ev": {"mean": 0.829, "standard_error": 0.058}, "hse06_gap_without_tail_states_ev": {"mean": 1.802, "standard_error": 0.078}, "each_glass_density_g_per_cm3": [3.968, 3.975, 3.999, 3.975, 3.975, 4.002, 3.942, 3.989, 3.966, 3.967, 3.999, 3.979, 3.98, 3.994, 3.884, 3.935], "neighbours": {"Ga": {"Ga": {"number": 0.01, "distance_angstrom": 2.654}, "Ge": {"number": 0.281, "distance_angstrom": 2.473}, "Sb": {"number": 0.053, "distance_angstrom": 2.7}, "S": {"number": 3.665, "distance_angstrom": 2.32}}, "Ge": {"Ga": {"number": 0.114, "distance_angstrom": 2.473}, "Ge": {"number": 1.924, "distance_angstrom": 2.521}, "Sb": {"number": 0.357, "distance_angstrom": 2.734}, "S": {"number": 1.342, "distance_angstrom": 2.36}}, "Sb": {"Ga": {"number": 0.133, "distance_angstrom": 2.7}, "Ge": {"number": 2.203, "distance_angstrom": 2.734}, "Sb": {"number": 0.552, "distance_angstrom": 2.94}, "S": {"number": 0.427, "distance_angstrom": 2.587}}, "S": {"Ga": {"number": 1.309, "distance_angstrom": 2.32}, "Ge": {"number": 1.183, "distance_angstrom": 2.36}, "Sb": {"number": 0.061, "distance_angstrom": 2.587}}}, "small_cells": {"asked": 6, "relaxed": 6, "with_hse06": 6, "whose_relaxation_ended_early": 0, "with_crystalline_order": 0}, "run_times": ["a learned potential's quench at 0.5 K/ps in LAMMPS, 4 melts to a run, 4 runs (400 atoms): 7,050 to 7,410 s each on 4 vCPUs (AMD EPYC).", "a learned potential's quench of 6 small cells in LAMMPS (78 atoms): 271 s on 4 vCPUs (AMD EPYC).", "r²SCAN-D3 relaxation, 6 runs (78 to 82 atoms): 110 to 239 s each on 16 vCPUs (AMD EPYC, Intel Xeon).", "r²SCAN-D3 single point, 6 runs (78 to 82 atoms): 8 to 22 s each on 16 vCPUs (AMD EPYC, Intel Xeon).", "HSE06 single point, 6 runs (78 to 82 atoms): 20 to 51 s each on 16 vCPUs (AMD EPYC, Intel Xeon)."]}